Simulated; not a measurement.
{"formula": "La3Pt6Zn2", "space_group": "Im-3m", "property": "relaxed structure and formation energy", "method": {"name": "r²SCAN", "program": "our DFT code", "known_error": "On alloys and other crystals with few anions or none in our tests, it missed measured formation enthalpies by 0.05 eV per atom and volumes by 1.5% on average. Its competing phases and elements may have used any of our builds. Put on one zero, their energies agreed within 0.13 meV per atom in nine of ten, but about one magnetic run in fifty ended in another state."}, "notes": ["The values with spin–orbit coupling rest on a further run, with no atom moved. All the others leave it out. In our tests on six compounds, our DFT code and VASP differed by 0.01 eV per atom on average in the coupling's effect on the formation energy.", "The hull is built from a list of measured and predicted phases of these elements, in the same method. Most of those were relaxed by a learned potential and then loosely by DFT, which in a few left the potential's cell as it was.", "In our tests the cohesive energies of 22 transition metals missed by 0.4 eV per atom on average, and a compound carries its elements' errors in proportion.", "The states at the Fermi level are averaged over about 0.1 eV.", "The formation energy is relative to double hcp La, fcc Pt and hcp Zn.", "Our list of phases has no other structure of this formula, so none was compared."], "values": {"formation_energy_eV_per_atom": -1.006, "energy_above_hull_meV_per_atom": 69, "cohesive_energy_eV_per_atom": 5.44, "band_gap_eV": 0.0, "states_at_fermi_level_per_eV_per_atom": 0.49, "unenhanced_sommerfeld_coefficient_mJ_per_K2_per_mol_of_atoms": 1.15, "density_g_per_cm3": 12.54, "volume_Å3_per_atom": 20.68, "magnetic_order": "none", "formation_energy_with_spin_orbit_eV_per_atom": -0.974, "band_gap_with_spin_orbit_eV": 0.0, "states_at_fermi_level_with_spin_orbit_per_eV_per_atom": 0.5, "dimensions_of_bonding": 3, "is_polar": false, "nearest_neighbours_Å": {"Pt–Zn": 2.62, "La–Pt": 3.09}, "neighbours": {"La": "8 Pt (4 at 3.09 and 4 at 3.14 Å), 4 Zn at 3.46 Å and 1 La at 3.82 Å", "Pt": "2 Zn at 2.62 Å, 4 Pt at 2.81 Å and 4 La (2 at 3.09 and 2 at 3.14 Å)", "Zn": "6 Pt at 2.62 Å and 6 La at 3.46 Å [icosahedron]"}, "lowest_mixture_of_other_formulas": [{"formula": "La6Pt13Zn4", "space_group": "Im-3m", "share_of_atoms": 0.836, "formation_energy_eV_per_atom": -1.074, "structure_is_by_analogy": true}, {"formula": "La2Pt3Zn2", "space_group": "Cmcm", "share_of_atoms": 0.127, "formation_energy_eV_per_atom": -1.018, "structure_is_from": "Alexandria"}, {"formula": "LaPt", "space_group": "Cmcm", "share_of_atoms": 0.036, "formation_energy_eV_per_atom": -1.273, "structure_is_from": "the Materials Project"}], "energy_above_that_mixture_meV_per_atom": 69}, "structure": {"cell": {"a": 9.691}, "sites": [["La", "12e", 0.3031, 0, 0], ["Pt", "24h", 0, 0.3231, 0.3231], ["Zn", "8c", 0.25, 0.25, 0.25]], "relaxed_in": "r²SCAN", "before_relaxation": {"source": "a guess, made by putting other elements into a known structure and scaling its cell", "space_group": "Im-3m", "cell": {"a": 9.758}, "sites": [["La", "12e", 0.2974, 0, 0], ["Pt", "24h", 0, 0.3378, 0.3378], ["Zn", "8c", 0.25, 0.25, 0.25]]}}, "notes_on_the_results": {"notes": ["DFT reaches this structure both by itself and after a learned potential has taken the relaxation's first steps. No distortion of lower symmetry was looked for, except any that an order of spins or orbitals brings, so the crystal may be unstable against one.", "No lower state came from starting with parallel or opposed spins."]}, "run_times": {"relaxation_and_ground_state": ["The learned potential PET-MAD, first guess at the structure, which DFT may not use (22 atoms): 13 s on 4 vCPUs (Intel Xeon).", "Our DFT code, r²SCAN single point, 6 runs (22 atoms): from 27 s (5×5×5 k-mesh, light settings) to 53 s (6×6×6 k-mesh) on 4 vCPUs (Intel Xeon), summing to 3.4 min.", "Our DFT code, r²SCAN single point, 8 runs (spin-polarised, light settings): from 12 s (22 atoms, 5×5×5 k-mesh) to 61 s (44 atoms, 64 k-points) on 16 vCPUs, summing to 3.6 min.", "Our DFT code, r²SCAN relaxation (22 atoms, 5×5×5 k-mesh, 4 steps): 10 s on 16 vCPUs (Intel Xeon).", "Our DFT code, r²SCAN relaxation (22 atoms, 32 k-points, 6 steps): 22 s on 4 vCPUs (Intel Xeon).", "Our DFT code, r²SCAN single point with band energies (22 atoms, 5×5×5 k-mesh, bands at 29 k-points): 20 s on 16 vCPUs (Intel Xeon).", "Our DFT code, r²SCAN single point with density of states (22 atoms, 4×4×4 k-mesh, 8×8×8 k-mesh for the density of states): 19 s on 16 vCPUs (Intel Xeon).", "Our DFT code, r²SCAN+SOC single point with density of states (22 atoms, 4×4×4 k-mesh, 8×8×8 k-mesh for the density of states): 53 s on 16 vCPUs (Intel Xeon).", "Together these used 1.7 vCPU-hours."]}}